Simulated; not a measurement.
{"formula": "RbNa3Cu2As2", "space_group": "Pm", "property": "relaxed structure and formation energy", "method": {"name": "r²SCAN", "program": "dft", "known_error": "On compounds other than oxides and halides in our tests, it missed measured formation enthalpies by 0.06 eV per atom and volumes by 1.6% on average. Its competing phases and elements may have used any of our builds. Put on one zero, their energies agreed within 0.13 meV per atom in nine of ten, but about one magnetic run in fifty ended in another state."}, "notes": ["The hull is built from a list of measured and predicted phases of these elements, in the same method. Most of those were relaxed by a learned potential and then loosely by DFT, which in a few left the potential's cell as it was.", "In our tests the cohesive energies of 22 transition metals missed by 0.4 eV per atom on average, and a compound carries its elements' errors in proportion.", "A label such as Na1 counts that element's sites, in the structure's order.", "The formation energy is relative to bcc Rb, bcc Na, fcc Cu and black As (not its usual form).", "Our list of phases has no other structure of this formula, so none was compared."], "caution": "Some of these results are doubtful; see the notes after them.", "values": {"formation_energy_eV_per_atom": -0.406, "energy_above_hull_meV_per_atom": 47, "cohesive_energy_eV_per_atom": 2.59, "band_gap_eV": 0.61, "gap_is_direct": false, "least_direct_gap_eV": 0.91, "density_g_per_cm3": 3.8, "volume_Å3_per_atom": 23.54, "magnetic_order": "none", "dimensions_of_bonding": 3, "is_polar": true, "nearest_neighbours_Å": {"Cu–As": 2.32, "Na–As": 3.04, "Na–Na": 3.15, "Rb–Cu": 3.29}, "neighbours": {"Rb": "4 Cu (2 at 3.29 and 2 at 3.39 Å), 6 Na at 3.31 to 3.61 Å and 4 As (1 at 3.41, 2 at 3.47 and 1 at 3.48 Å)", "Na1 and Na3": "4 As at 3.04 to 3.28 Å, 2 Rb at 3.31 to 3.61 Å, 4 Na at 3.15 to 3.63 Å and 2 Cu at 3.28 to 3.54 Å", "Na2": "4 Na (1 at 3.15, 2 at 3.44 and 1 at 3.63 Å), 4 Cu (2 at 3.21 and 2 at 3.32 Å), 4 As (2 at 3.36, 1 at 3.44 and 1 at 3.58 Å) and 2 Rb at 3.53 Å", "Cu": "2 As at 2.32 and 2.33 Å (176° apart), 2 Cu at 2.59 and 2.77 Å, 3 Na (1 at 3.21, 1 at 3.28 and 1 at 3.32 Å) and 2 Rb at 3.29 and 3.39 Å", "As1 and As2": "2 Cu at 2.32 to 2.33 Å (68 to 73° apart), 6 Na at 3.04 to 3.58 Å and 2 Rb at 3.41 to 3.48 Å"}, "lowest_mixture_of_other_formulas": [{"formula": "Na2CuAs", "space_group": "Cmcm", "share_of_atoms": 0.75, "formation_energy_eV_per_atom": -0.467, "structure_is_from": "the Materials Project"}, {"formula": "Rb2CuAs", "space_group": "Cmcm", "share_of_atoms": 0.25, "formation_energy_eV_per_atom": -0.415, "structure_is_by_analogy": true}], "energy_above_that_mixture_meV_per_atom": 47}, "structure": {"cell": {"a": 5.582, "b": 5.361, "c": 6.52, "beta": 105.2}, "sites": [["Rb", "1a", 0, 0, 0], ["Na", "1a", 0.3668, 0, 0.6745], ["Na", "1b", 0.1108, 0.5, 0.3643], ["Na", "1b", 0.7567, 0.5, 0.6684], ["Cu", "2c", 0.5696, 0.2582, 0.191], ["As", "1a", 0.7931, 0, 0.4595], ["As", "1b", 0.3524, 0.5, 0.9063]], "relaxed_in": "r²SCAN", "before_relaxation": {"source": "a calculated one from the Open Quantum Materials Database", "space_group": "Pm", "cell": {"a": 5.845, "b": 5.441, "c": 6.268, "beta": 104.8}, "sites": [["Rb", "1a", 0, 0, 0], ["Na", "1a", 0.363, 0, 0.6658], ["Na", "1b", 0.0674, 0.5, 0.3721], ["Na", "1b", 0.7063, 0.5, 0.6722], ["Cu", "2c", 0.5503, 0.2547, 0.1783], ["As", "1a", 0.7798, 0, 0.4548], ["As", "1b", 0.3106, 0.5, 0.9013]]}}, "notes_on_the_results": {"notes": ["DFT reaches this structure both by itself and after a learned potential has taken the relaxation's first steps. No distortion of lower symmetry was looked for, except any that an order of spins or orbitals brings, so the crystal may be unstable against one.", "With a gap as narrow as this crystal's, r²SCAN can put the wrong valley lowest, as it does in Ge.", "Through its 4 As, Na1 shares edges with 6 Na, and corners with 8 Na (Na–As–Na 118 to 128°). Through its 4 As, Na2 shares a face with 1 Na, edges with 2 Na, and corners with 13 Na (Na–As–Na 68 to 156°). Through its 4 As, Na3 shares a face with 1 Na, edges with 4 Na, and corners with 9 Na (Na–As–Na 68 to 156°). That count leaves out Rb and Cu.", "No moments survive from a start with parallel spins.", "The band gap is indirect, from the zone-boundary point k = (0, 0, 0.5) to Γ. The least direct gap lies at Γ. Here k is in the reciprocal axes of the conventional cell.", "At its size, the gap in r²SCAN is typically 20 to 40% too narrow, by our tests, and can be under half the real one."]}, "run_times": {"relaxation_and_ground_state": ["The learned potential PET-MAD, first guess at the structure, which DFT may not use (8 atoms): 10 s on 4 vCPUs (AMD EPYC).", "r²SCAN single point, 5 runs (8 atoms): from 22 s (48 k-points, spin-polarised) to 41 s (240 k-points) on 4 vCPUs, summing to 2.7 min.", "r²SCAN relaxation (8 atoms, 96 k-points, 6 steps): 20 s on 16 vCPUs (Intel Xeon).", "r²SCAN relaxation (8 atoms, 48 k-points, 5 steps): 21 s on 4 vCPUs (Intel Xeon).", "r²SCAN single point with band energies (8 atoms, 120 k-points, bands at 192 k-points): 24 s on 16 vCPUs (Intel Xeon).", "r²SCAN single point with band energies, 2 runs (8 atoms, 120 k-points): 22 s (bands at 20 k-points) and 32 s (bands at 10 k-points) on 4 vCPUs (Intel Xeon).", "Together these used 28 vCPU-minutes."]}}